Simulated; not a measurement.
{"formula": "La2Zn5Pb", "space_group": "Cmcm", "property": "relaxed structure and formation energy", "method": {"name": "r²SCAN", "program": "dft", "known_error": "On alloys and other crystals with few anions or none in our tests, it missed measured formation enthalpies by 0.05 eV per atom and volumes by 1.5% on average. Its competing phases and elements may have used one too. Put on one zero, their energies agreed within 0.13 meV per atom in nine of ten, but about one magnetic run in fifty ended in another state."}, "notes": ["A learned potential took the relaxation's first steps, and DFT finished it. No distortion of lower symmetry was looked for, except any that an order of spins or orbitals brings, so the crystal may be unstable against one.", "The values with spin–orbit coupling rest on a further run, with no atom moved. All the others leave it out.", "The hull is built from a list of measured and predicted phases of these elements, in the same method. Most of those were relaxed by a learned potential and then loosely by DFT, which in a few left the potential's cell as it was.", "Without spin–orbit coupling, which lowers free atoms of Tl, Pb, Bi and Po, the cohesive energy is too high.", "The states at the Fermi level are averaged over about 0.1 eV.", "A label such as La1 counts that element's sites, in the structure's order.", "The formation energy is relative to double hcp La, hcp Zn and fcc Pb.", "Our list of phases has no other structure of this formula, so none was compared."], "values": {"formation_energy_eV_per_atom": -0.473, "energy_above_hull_meV_per_atom": 8, "cohesive_energy_eV_per_atom": 2.73, "band_gap_eV": 0.0, "states_at_fermi_level_per_eV_per_atom": 0.46, "unenhanced_sommerfeld_coefficient_mJ_per_K2_per_mol_of_atoms": 1.08, "density_g_per_cm3": 7.68, "volume_Å3_per_atom": 21.94, "magnetic_order": "none", "formation_energy_with_spin_orbit_eV_per_atom": -0.48, "band_gap_with_spin_orbit_eV": 0.0, "states_at_fermi_level_with_spin_orbit_per_eV_per_atom": 0.47, "dimensions_of_bonding": 3, "is_polar": false, "nearest_neighbours_Å": {"Zn–Zn": 2.55, "Zn–Pb": 2.74, "La–Zn": 3.15}, "neighbours": {"La1": "10 Zn (2 at 3.28, 4 at 3.52 and 4 at 3.69 Å) and 4 Pb at 3.36 Å", "La2": "13 Zn at 3.15 to 3.32 Å and 2 Pb at 3.41 Å", "Zn1": "6 Zn (2 at 2.55 and 4 at 2.92 Å), 1 Pb at 2.74 Å and 5 La (1 at 3.15 and 4 at 3.69 Å)", "Zn2": "6 Zn at 2.56 to 2.92 Å and 4 La (2 at 3.18, 1 at 3.28 and 1 at 3.32 Å)", "Zn3": "4 Zn (1 at 2.55, 2 at 2.57 and 1 at 2.78 Å), 1 Pb at 2.80 Å and 5 La (2 at 3.26, 1 at 3.29 and 2 at 3.52 Å)", "Pb": "3 Zn (1 at 2.74 and 2 at 2.80 Å) and 6 La (4 at 3.36 and 2 at 3.41 Å)"}, "lowest_mixture_of_other_formulas": [{"formula": "LaZn4", "space_group": "Cmcm", "share_of_atoms": 0.625, "formation_energy_eV_per_atom": -0.372, "structure_is_from": "the Materials Project"}, {"formula": "LaZnPb", "space_group": "P6_3/mmc", "share_of_atoms": 0.375, "formation_energy_eV_per_atom": -0.661, "structure_is_by_analogy": true}], "energy_above_that_mixture_meV_per_atom": 8}, "measured": ["Measured at 200 K: a = 4.555 Å, b = 16.837 Å and c = 9.172 Å (Suen and Bobev, Inorganic Chemistry, 2013; COD 4335666). The relaxed volume is 0.2% smaller. In the measured cell, the relaxed fractional coordinates put every atom within 0.05 Å of its measured place.", "Measured: volume 21.98 Å³/atom (200 K, diffraction)."], "structure": {"cell": {"a": 4.544, "b": 16.863, "c": 9.163}, "sites": [["La", "4a", 0, 0, 0], ["La", "4c", 0, 0.207, 0.25], ["Zn", "4c", 0, 0.3935, 0.25], ["Zn", "8f", 0, 0.1849, 0.6103], ["Zn", "8f", 0, 0.3408, 0.5111], ["Pb", "4c", 0, 0.556, 0.25]], "relaxed_in": "r²SCAN", "before_relaxation": {"source": "a measured one from the Crystallography Open Database", "space_group": "Cmcm", "cell": {"a": 4.555, "b": 16.837, "c": 9.172}, "sites": [["La", "4a", 0, 0, 0], ["La", "4c", 0, 0.2059, 0.25], ["Zn", "4c", 0, 0.3959, 0.25], ["Zn", "8f", 0, 0.1854, 0.6085], ["Zn", "8f", 0, 0.3429, 0.5139], ["Pb", "4c", 0, 0.5559, 0.25]]}}, "notes_on_the_results": {"notes": ["The relaxed crystal is itself among the listed phases, one from the Materials Project, and the Materials Project or the COD lists a sample in its space group.", "No lower state came from starting with parallel or opposed spins."]}, "run_times": {"relaxation_and_ground_state": ["r²SCAN single point, 3 runs (16 atoms): from 19 s (120 k-points, light settings) to 25 s (45 k-points, spin-polarised) on 4 vCPUs (AMD EPYC), summing to 64 s.", "r²SCAN single point, 9 runs: from 13 s (16 atoms, 120 k-points, spin-polarised, light settings) to 31 s (32 atoms, 72 k-points, spin-polarised, light settings) on 16 vCPUs (AMD EPYC), summing to 2.9 min.", "r²SCAN relaxation (16 atoms, 108 k-points, 5 steps): 17 s on 16 vCPUs (AMD EPYC).", "r²SCAN single point with band energies (16 atoms, 144 k-points, bands at 142 k-points): 27 s on 16 vCPUs (AMD EPYC).", "r²SCAN single point with density of states (16 atoms, 80 k-points, 640-point k-mesh for the density of states): 18 s on 16 vCPUs (AMD EPYC).", "r²SCAN+SOC single point with density of states (16 atoms, 80 k-points, 640-point k-mesh for the density of states): 94 s on 16 vCPUs (AMD EPYC).", "Together these used 93 vCPU-minutes."]}}